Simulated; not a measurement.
{"material": "amorphous Ge₂₆Se₃₉S₃₅", "family": "infrared chalcogenide glasses", "design": {"base": "S", "second": "Se", "second_percent": 39, "third": "Ge", "third_percent": 26, "fourth": null, "fourth_percent": 0}, "nominal_atomic_percent": {"Ge": 26.0, "S": 35.0, "Se": 39.0}, "method": "One cell of this glass, which learned potentials quenched from the melt and DFT then relaxed. One cell's values scatter about the glass's. The melts were cooled under a load, which was chosen to bring six trial glasses near their measured densities. So fast a quench leaves more disorder than a real glass has, and the composition may really crystallise or unmix. VASP then calculated the cells in r²SCAN+rVV10 at one k-point, without spin. A cell counts as relaxed if no force is over 0.15 eV/Å. A learned potential proposes how the ions follow a strain or a field, and directions in which it slides are pinned. That can leave one cell's modulus a fifth too high. The moduli are Voigt's averages, an upper bound. Neighbours are counted within 0.4 Å of the sum of their covalent radii but not across four-membered rings, and their means are over the atoms. The mean bond length averages each kind of bond's median. The formation energy is from the elements' crystals and molecules, whose runs had their own cutoff and k-meshes, with no correction. The electrons' responses are plain r²SCAN's. The spectrum is of independent electrons on a finer mesh, with the empty bands raised by HSE06's shift. Tauc's line is fitted where α is 100,000 to 400,000 per cm. The index is at 1550 nm, from that spectrum alone. The index leaves out the defects' absorption, below the Tauc gap or under 0.25 eV in r²SCAN. A nearly gapless cell's index can be a fifth from the others'.", "check_against_measurements": {"summary": "Against measurements on chalcogenide films and glasses, this method's mean error, and its root-mean-square error in a change, were: density 3% low and 4% (32 cases, and 1 with no value); Young's modulus 14% low and 20% (32 cases); index 7% high and 11% (18 cases); dielectric constant κ 4% high and 24% (8 cases, and 2 with no value); Tauc gap 22% low and 29% (27 cases). Over amorphous materials of all sorts, they were 1% high and 2% for 50 bond lengths, and 1% high and 13% for 53 coordination numbers. Between like materials the Tauc gap did no better than predicting no change. There were too few cases to judge dielectric constant κ. No formation energy or thermal conductivity was compared.", "properties": {"density": {"bar": "met", "least_change_taken_as_resolved": "10%"}, "Young's modulus": {"bar": "missed, with an error in a change of 20%, against a bar of 13% and 44% for predicting no change", "least_change_taken_as_resolved": "22%"}, "refractive index": {"bar": "missed, with an error in a change of 11%, against a bar of 3.5% and 22% for predicting no change", "least_change_taken_as_resolved": "13%"}, "mean bond length": {"bar": "missed, with an error in a change of 2.7% among films, against a bar of 2% and 22% for predicting no change", "least_change_taken_as_resolved": "4%"}, "mean coordination number": {"bar": "missed, with an error in a change of 13% (15% among films), against a bar of 10% and 69% for predicting no change", "least_change_taken_as_resolved": "17%"}}, "failed": {"Tauc gap, between like materials": "an error in a change of 29%, against a bar of 9% and 24% for predicting no change"}}, "atoms_in_the_cell": {"Ge": 26, "S": 35, "Se": 39}, "density_g_per_cm3": 3.365, "youngs_modulus_gpa": 14.263, "mean_coordination": 2.52, "mean_bond_length_angstrom": 2.296, "formation_energy_ev_per_atom": -0.169, "bulk_modulus_gpa": 10.595, "shear_modulus_gpa": 5.591, "failures": [], "structure_from_the_learned_potential": {"cubic_cell_side_angstrom": 14.426, "positions_angstrom": {"Ge": [[3.455, 7.206, 3.398], [6.265, 6.088, 1.474], [10.058, 2.053, 1.358], [7.763, 9.829, 7.838], [10.202, 0.982, 9.511], [4.584, 9.308, 1.007], [10.722, 9.706, 1.867], [3.264, 1.115, 2.87], [0.088, 11.216, 11.895], [0.957, 9.477, 9.18], [6.177, 10.965, 13.043], [7.0, 1.099, 2.394], [6.118, 9.222, 4.546], [9.377, 13.127, 1.883], [11.442, 7.082, 4.028], [13.008, 4.79, 9.508], [0.591, 13.215, 3.724], [13.355, 1.839, 11.214], [8.196, 3.822, 10.042], [12.655, 0.203, 2.87], [8.221, 4.199, 13.114], [9.445, 12.875, 7.822], [2.168, 4.038, 4.705], [3.197, 9.807, 12.118], [6.292, 12.443, 6.255], [1.771, 4.19, 8.182]], "S": [[13.588, 9.163, 11.914], [13.669, 0.163, 4.859], [12.054, 6.673, 1.905], [4.761, 11.19, 11.346], [8.001, 9.065, 5.722], [8.95, 10.982, 1.429], [6.366, 5.331, 13.799], [12.119, 7.402, 7.161], [5.053, 11.394, 0.536], [10.014, 5.522, 4.841], [3.457, 0.608, 0.688], [2.999, 9.241, 2.556], [7.271, 13.345, 2.633], [4.634, 2.222, 0.196], [13.093, 6.695, 5.501], [13.987, 3.562, 12.495], [9.79, 10.705, 8.31], [14.327, 13.736, 1.669], [5.218, 11.253, 4.621], [9.964, 3.874, 0.047], [9.755, 0.152, 0.208], [11.565, 11.494, 13.654], [8.864, 2.002, 3.226], [10.969, 13.258, 3.427], [0.512, 5.809, 9.062], [13.31, 2.606, 9.091], [1.763, 10.986, 13.358], [6.131, 11.29, 8.158], [4.819, 7.532, 5.153], [4.099, 5.746, 1.849], [6.553, 1.495, 0.212], [7.681, 12.574, 12.915], [1.844, 2.835, 2.845], [7.556, 4.763, 2.623], [9.632, 2.948, 8.569]], "Se": [[7.917, 5.953, 4.473], [11.059, 1.279, 11.684], [5.292, 0.159, 6.675], [11.223, 5.632, 8.136], [8.232, 14.032, 9.535], [4.316, 4.175, 5.727], [0.752, 3.092, 6.344], [1.434, 6.248, 4.081], [10.968, 9.389, 4.186], [12.693, 10.516, 0.885], [4.873, 0.085, 8.986], [13.162, 8.765, 9.796], [2.843, 13.634, 4.199], [14.389, 10.918, 3.993], [0.478, 0.204, 11.626], [8.899, 11.559, 11.343], [2.617, 0.638, 9.261], [4.057, 8.046, 13.52], [9.088, 5.583, 11.388], [14.056, 10.741, 6.268], [12.272, 2.388, 2.094], [6.699, 8.505, 2.03], [5.311, 1.922, 3.788], [7.442, 8.059, 9.356], [11.456, 14.133, 7.943], [8.52, 13.0, 5.651], [3.456, 5.657, 7.34], [2.703, 2.877, 9.954], [7.404, 6.262, 7.746], [12.457, 5.001, 11.815], [10.207, 7.511, 1.008], [1.498, 9.353, 6.9], [7.453, 2.381, 11.779], [0.949, 11.757, 9.768], [7.249, 8.802, 12.855], [6.261, 4.624, 8.919], [9.476, 9.604, 12.546], [13.076, 12.932, 12.682], [2.578, 8.265, 10.42]]}}, "structure_relaxed_by_dft": {"cubic_cell_side_angstrom": 14.432, "positions_angstrom": {"Ge": [[3.481, 7.231, 3.488], [6.283, 6.093, 1.484], [10.042, 1.976, 1.263], [7.994, 9.835, 7.729], [10.178, 1.091, 9.512], [4.561, 9.325, 1.069], [10.708, 9.662, 1.798], [3.295, 1.082, 2.923], [14.363, 11.302, 11.929], [0.874, 9.523, 9.242], [6.077, 10.939, 13.032], [7.04, 1.046, 2.394], [6.144, 9.249, 4.553], [9.365, 13.055, 1.788], [11.418, 7.073, 4.023], [13.086, 4.894, 9.491], [0.615, 13.214, 3.757], [13.351, 1.938, 11.231], [8.102, 3.855, 10.045], [12.69, 0.126, 2.746], [8.137, 4.163, 13.112], [9.513, 12.973, 7.802], [2.277, 4.012, 4.725], [3.044, 9.837, 12.206], [6.361, 12.426, 6.304], [1.818, 4.161, 8.171]], "S": [[13.491, 9.218, 11.938], [13.614, 0.167, 4.788], [11.952, 6.567, 1.895], [4.597, 11.228, 11.398], [8.093, 9.066, 5.6], [8.899, 10.911, 1.374], [6.244, 5.188, 13.861], [12.148, 7.458, 7.151], [5.024, 11.409, 0.565], [9.987, 5.557, 4.926], [3.445, 0.544, 0.748], [3.023, 9.281, 2.676], [7.291, 13.293, 2.625], [4.641, 2.142, 0.254], [13.103, 6.731, 5.491], [13.992, 3.672, 12.503], [9.977, 10.804, 8.202], [0.008, 13.666, 1.645], [5.253, 11.28, 4.643], [9.91, 3.831, 0.008], [9.659, 0.096, 0.102], [11.431, 11.482, 13.577], [8.925, 1.959, 3.19], [11.002, 13.181, 3.291], [0.562, 5.875, 8.881], [13.333, 2.697, 9.091], [1.602, 11.028, 13.424], [6.28, 11.187, 8.165], [4.868, 7.563, 5.224], [4.125, 5.776, 1.921], [6.546, 1.377, 0.207], [7.653, 12.489, 12.845], [1.93, 2.846, 2.847], [7.655, 4.78, 2.572], [9.482, 2.995, 8.51]], "Se": [[7.873, 5.848, 4.497], [11.021, 1.481, 11.668], [5.362, 0.119, 6.771], [11.262, 5.705, 8.16], [8.292, 14.034, 9.559], [4.424, 4.152, 5.76], [0.865, 3.007, 6.339], [1.484, 6.231, 4.195], [11.056, 9.397, 4.119], [12.62, 10.539, 0.787], [4.949, 0.055, 9.092], [13.092, 8.794, 9.816], [2.836, 13.695, 4.357], [14.384, 10.935, 4.05], [0.454, 0.313, 11.659], [8.832, 11.422, 11.268], [2.707, 0.622, 9.542], [3.922, 8.07, 13.614], [9.059, 5.556, 11.429], [14.042, 10.794, 6.327], [12.309, 2.26, 1.836], [6.706, 8.531, 2.047], [5.372, 1.852, 3.827], [8.197, 8.009, 9.221], [11.473, 14.316, 7.916], [8.559, 13.034, 5.631], [3.493, 5.652, 7.323], [2.79, 2.926, 9.976], [7.566, 6.24, 7.755], [12.582, 5.202, 11.784], [10.141, 7.466, 0.994], [1.456, 9.375, 6.962], [7.333, 2.379, 11.76], [0.851, 11.825, 9.815], [7.021, 8.729, 12.802], [6.2, 4.809, 8.994], [9.277, 9.436, 12.454], [12.928, 12.993, 12.762], [2.423, 8.275, 10.536]]}}, "run_times": ["melt and quench on a learned NEP in LAMMPS, and an anneal on PET-MAD-S 1.6, 6 runs (100 atoms): 847 to 1,446 s each on 4 vCPUs (AMD EPYC, Intel Xeon).", "r²SCAN+rVV10 relaxation in VASP, 6 runs (100 atoms): 417 to 1,494 s each on 16 vCPUs (AMD EPYC, Intel Xeon).", "r²SCAN response to a field in VASP, 3 runs (100 atoms): 1,365 to 5,092 s each on 16 vCPUs (AMD EPYC).", "r²SCAN+rVV10 force constants in VASP, 3 runs (100 atoms): 709 to 1,352 s each on 16 vCPUs (AMD EPYC, Intel Xeon).", "r²SCAN+rVV10 elastic constants in VASP, 6 runs (100 atoms): 1,015 to 1,922 s each on 16 vCPUs (AMD EPYC, Intel Xeon).", "HSE06 levels in VASP, 4 runs (100 atoms): 194 to 221 s each on 16 vCPUs (AMD EPYC, Intel Xeon).", "r²SCAN optical spectrum in VASP, 4 runs (100 atoms): 613 to 826 s each on 16 vCPUs (AMD EPYC).", "r²SCAN response to a field in VASP, with no result: 88 s on 16 vCPUs (Intel Xeon)."]}